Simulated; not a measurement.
{"formula": "Ta3RhIr2", "space_group": "P4/mmm", "property": "optical response and colour of a metal", "method": {"name": "r²SCAN", "program": "dft", "known_error": "In our tests on 21 metals, its reflectance near 633 nm missed the measured one by 4 percentage points in the median, but by 19 to 28 in copper, TiN and AuAl₂, and in an earlier test by 38 in VN."}, "notes": ["The spectrum is that of independent particles, without local fields or spin–orbit coupling. The free electrons' damping isn't calculated, but taken as 0.1 eV. The transitions between bands are smeared by 0.1 eV, and their lifetimes, which would smooth peaks and dips, are left out.", "A reflectance is a flat surface's at normal incidence, and the colour is that of its mirror reflection in daylight. They and ε are means over polarisations. The film is free-standing and has that mean ε, and the sunlight is AM1.5G. The sphere is far smaller than the wavelength, and a value for a range is a mean over photon energy. The dip is the lowest clear local minimum from 390 to 750 nm, and its place is only rough.", "The lowest plasmon is taken as the first energy at which ε₁ rises through zero with an ε₂ under 2, or under 5 if that zero is sharp."], "values": {"unscreened_plasma_energy_of_free_electrons_eV": 7.26, "least_unscreened_plasma_energy_over_polarisations_eV": 6.87, "polarisation_of_plasmon_and_onset": "none, as they are those of the mean ε", "lowest_plasmon_eV": null, "interband_onset_eV": null, "reflectance_percent": {"450 nm": 56, "550 nm": 52, "633 nm": 46, "650 nm": 44}, "permittivity_at_633_nm": {"ε1": 12, "ε2": 17}, "dip_in_reflectance": {"wavelength_nm": 730, "reflectance_percent": 40}, "interband_ε2": {"0.5 eV": 40, "0.75 eV": 21, "1 eV": 13, "1.25 eV": 8.6, "1.5 eV": 8.9, "2 eV": 18, "3 eV": 24, "5 eV": 14}, "colour_CIELAB": {"L*": 77, "a*": -3, "b*": -4, "C*": 5}, "sunlight_absorbed_by_an_opaque_piece_percent": 38, "daylight_through_a_10_nm_film_percent": 18, "width_of_hyperbolic_range_eV": 0.0, "absorption_of_a_small_sphere_in_water_um2_per_um3": {"400 to 700 nm": 9.2, "700 to 1350 nm": 7.8}, "mean_interband_ε2_from_800_to_2500_nm": 16}, "structure": {"cell": {"a": 2.866, "c": 11.511}, "sites": [["Ta", "1a", 0, 0, 0], ["Ta", "2g", 0, 0, 0.3339], ["Rh", "1d", 0.5, 0.5, 0.5], ["Ir", "2h", 0.5, 0.5, 0.1679]], "relaxed_in": "r²SCAN", "starting_structure": "a calculated one from the Alexandria database"}, "ground_state": {"method": "r²SCAN", "program": "dft", "energy_above_hull_meV_per_atom": 28, "magnetic_order": "none"}, "notes_on_the_results": {"notes": ["The free electrons' plasma energy is 7.26 eV (7.4 across c and 6.9 along c). The mean ε₁ first rises through zero at 1.57 eV, but with an ε₂ of 11 that is too damped to count as a plasmon. The mean ε has no plasmon up to 24 eV.", "Up to 8 eV, the mean ε₂ of the transitions between bands has a local peak of 26 at 2.5 eV. It is already over 1 at 0.3 eV, the lowest energy that is looked at, so no onset is given.", "At 633 nm, depending on the polarisation, it reflects 49% across c and 40% along c, a contrast of 9 points.", "Between 0.5 and 5 eV, a small sphere of it in water absorbs with its most prominent peak at 1.51 eV, where its cross-section for each volume is 16 μm² per μm³ and ε is −4.6 + 7.8i for the polarisation that absorbs most. By 5 eV that cross-section has risen further, to 40. The sphere's plasmon needs ε₁ near −3.5 and a small ε₂.", "From 2.79 eV to 4.98 eV, ε₁ is negative for one polarisation and positive for another, and that is the widest of several such stretches. But to count as hyperbolic it has to be larger in size than ε₂ in both, and no such range is 0.05 eV wide. Within that stretch it comes nearest at 4.00 eV, where ε is −5.4 + 14i across c and 5.1 + 14i along c."]}, "run_times": {"this_property": ["r²SCAN single point with independent-particle optics (6 atoms, 676 k-points, 338-point k-mesh for the optics, 108 bands, k·p interpolation between the k-points): 1.7 min on 4 vCPUs (AMD EPYC)."]}}